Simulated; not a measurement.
{"formula": "Rb4BaGe3O9", "space_group": "C2", "property": "relaxed structure and formation energy", "method": {"name": "r²SCAN", "program": "dft", "known_error": "On oxides and halides in our tests, it missed measured formation enthalpies by 0.07 eV per atom and volumes by 1% on average. Its competing phases and elements may have used any of our builds. Put on one zero, their energies agreed within 0.13 meV per atom in nine of ten, but about one magnetic run in fifty ended in another state."}, "notes": ["A learned potential took the relaxation's first steps, and DFT finished it. No distortion of lower symmetry was looked for, except any that an order of spins or orbitals brings, so the crystal may be unstable against one.", "The hull is built from a list of measured and predicted phases of these elements, in the same method. Most of those were relaxed by a learned potential and then loosely by DFT, which in a few left the potential's cell as it was.", "A label such as Rb1 counts that element's sites, in the structure's order.", "The formation energy is relative to bcc Rb, bcc Ba, diamond Ge and O₂ molecules.", "Our list of phases has no other structure of this formula, so none was compared.", "The gap in r²SCAN is typically 20 to 30% too narrow, by our tests."], "values": {"formation_energy_eV_per_atom": -2.083, "energy_above_hull_meV_per_atom": 0, "cohesive_energy_eV_per_atom": 4.57, "band_gap_eV": 4.01, "gap_is_direct": true, "least_direct_gap_eV": 4.01, "density_g_per_cm3": 4.46, "volume_Å3_per_atom": 18.44, "magnetic_order": "none", "dimensions_of_bonding": 3, "is_polar": true, "nearest_neighbours_Å": {"Ge–O": 1.72, "Ba–O": 2.54, "Rb–O": 2.75}, "neighbours": {"Rb1": "7 O (4 at 2.99, 1 at 3.15 and 2 at 3.32 Å) [2 more O at 3.85 Å]", "Rb2": "8 O (6 at 2.76 to 3.16 and 2 at 3.64 Å) and 2 Rb at 3.59 Å [2 more O at 4.32 Å]", "Rb3": "8 O at 2.75 to 3.40 Å [1 more O at 3.81 Å]", "Rb4": "7 O (5 at 2.86 to 3.03 and 2 at 3.46 Å) [2 more O at 3.87 Å]", "Rb5": "10 O at 2.94 to 3.55 Å and 2 Ge at 3.42 and 3.45 Å", "Rb6": "6 O at 2.84 to 3.04 Å [2 more O at 3.66 to 3.74 Å]", "Ba": "6 O at 2.54 to 2.75 Å [BaO₆ octahedron, angles 77 to 105°; 1 more O at 3.55 Å]", "Ge1, Ge2 and Ge3": "4 O at 1.72 to 1.82 Å [GeO₄ tetrahedron, angles 101 to 119°]", "O1 and O2": "2 Ge at 1.80 to 1.81 Å (135 to 138° apart) and 3 Rb at 2.86 to 3.15 Å", "O3 and O4": "1 Ge at 1.72 to 1.73 Å, 1 Ba at 2.54 to 2.72 Å and 4 Rb at 2.99 to 3.22 Å", "O5": "2 Ge at 1.80 and 1.82 Å (146° apart) and 2 Rb at 2.95 Å", "O6": "2 Ge at 1.80 and 1.81 Å (133° apart) and 2 Rb at 2.86 and 3.32 Å", "O7 and O10": "1 Ge at 1.72 Å, 1 Ba at 2.73 to 2.75 Å and 4 Rb (2 at 2.75 to 2.95 and 2 at 3.33 to 3.48 Å)", "O8": "1 Ge at 1.73 Å, 1 Ba at 2.73 Å and 4 Rb (3 at 2.95 to 3.02 and 1 at 3.64 Å)", "O9": "1 Ge at 1.72 Å, 1 Ba at 2.71 Å and 3 Rb (1 at 2.76, 1 at 2.91 and 1 at 3.17 Å)"}, "shortest_distances_of_other_pairs_Å": {"Ge–Ge": 3.31, "Rb–Rb": 3.5, "Ba–Ge": 3.53, "Rb–Ba": 3.77}, "lowest_mixture_of_other_formulas": [{"formula": "Rb2GeO3", "space_group": "Pnma", "share_of_atoms": 0.706, "formation_energy_eV_per_atom": -1.896, "structure_is_by_analogy": true}, {"formula": "BaGeO3", "space_group": "C2/c", "share_of_atoms": 0.294, "formation_energy_eV_per_atom": -2.502, "structure_is_from": "OQMD"}], "energy_above_that_mixture_meV_per_atom": -9}, "structure": {"cell": {"a": 8.445, "b": 12.72, "c": 11.672, "beta": 90.54}, "sites": [["Rb", "2a", 0, 0, 0], ["Rb", "2a", 0, 0.401, 0], ["Rb", "2b", 0, 0.4546, 0.5], ["Rb", "2b", 0, 0.9792, 0.5], ["Rb", "4c", 0.0517, 0.7818, 0.7535], ["Rb", "4c", 0.2176, 0.4858, 0.7543], ["Ba", "4c", 0.0125, 0.2234, 0.268], ["Ge", "4c", 0.1928, 0.7035, 0.4652], ["Ge", "4c", 0.1935, 0.6977, 0.03], ["Ge", "4c", 0.2212, 0.5259, 0.2427], ["O", "2a", 0, 0.7525, 0], ["O", "2b", 0, 0.7544, 0.5], ["O", "4c", 0.0741, 0.0181, 0.7512], ["O", "4c", 0.1199, 0.4094, 0.2575], ["O", "4c", 0.1441, 0.6139, 0.349], ["O", "4c", 0.1553, 0.5765, 0.106], ["O", "4c", 0.2073, 0.3094, 0.5905], ["O", "4c", 0.2122, 0.1673, 0.0965], ["O", "4c", 0.2199, 0.2875, 0.8782], ["O", "4c", 0.226, 0.1366, 0.4201]], "relaxed_in": "r²SCAN", "before_relaxation": {"source": "a guess, made by putting other elements into another crystal's structure, and relaxing or resizing it with learned potentials", "space_group": "C2", "cell": {"a": 8.474, "b": 12.74, "c": 11.668, "beta": 90.59}, "sites": [["Rb", "2a", 0, 0, 0], ["Rb", "2a", 0, 0.4012, 0], ["Rb", "2b", 0, 0.4466, 0.5], ["Rb", "2b", 0, 0.9802, 0.5], ["Rb", "4c", 0.0495, 0.7827, 0.7533], ["Rb", "4c", 0.2125, 0.486, 0.7542], ["Ba", "4c", 0.016, 0.2216, 0.266], ["Ge", "4c", 0.1906, 0.7015, 0.4645], ["Ge", "4c", 0.1916, 0.697, 0.0309], ["Ge", "4c", 0.218, 0.5254, 0.2439], ["O", "2a", 0, 0.7541, 0], ["O", "2b", 0, 0.7553, 0.5], ["O", "4c", 0.0777, 0.0196, 0.7505], ["O", "4c", 0.1223, 0.4069, 0.2564], ["O", "4c", 0.1363, 0.6088, 0.3525], ["O", "4c", 0.1479, 0.5776, 0.109], ["O", "4c", 0.2093, 0.3047, 0.5959], ["O", "4c", 0.2154, 0.1637, 0.0952], ["O", "4c", 0.2188, 0.2862, 0.8784], ["O", "4c", 0.2266, 0.1367, 0.4199]]}}, "notes_on_the_results": {"notes": ["Through its 6 O, Ba shares corners with 6 Ge. Through its 4 O, each Ge shares corners with 2 Ba and 2 Ge (Ge–O–Ge 133 to 146°). That count leaves out Rb.", "The Rb₂GeO₃ in the mixture lies 2 meV per atom below a measured form, which is in space group P2_1/c (COD 7222595).", "The relaxed crystal is itself among the listed phases, one built by analogy with a form of K₄BaGe₃O₉.", "No moments survive from a start with parallel spins.", "The band gap is direct, at Γ."]}, "run_times": {"relaxation_and_ground_state": ["The learned potential PET-MAD, first guess at the structure, which DFT may not use (34 atoms): 13 s on 4 vCPUs (AMD EPYC).", "r²SCAN single point, 2 runs (34 atoms): 47 s (60 k-points) and 62 s (18 k-points, spin-polarised) on 16 vCPUs (Intel Xeon).", "r²SCAN relaxation (34 atoms, 18 k-points, 6 steps): 17 s on 16 vCPUs (Intel Xeon).", "r²SCAN single point with band energies, 2 runs (34 atoms, 18 k-points): 12 s (bands at 5 k-points) and 2.1 min (bands at 51 k-points) on 16 vCPUs (Intel Xeon).", "Together these used 72 vCPU-minutes."]}}